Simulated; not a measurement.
{"material": "amorphous SiO₂/largely crystalline HfO₂ with an oxide layer of 75% Gd and 25% V", "family": "dipole layers between amorphous silica and largely crystalline hafnia", "design": {"dopant": "V", "codopant": "Gd", "share": 75}, "added_cations_1e14_per_cm2": {"Gd": 5.44, "V": 1.81}, "method": "Learned potentials made this structure. NEP89 quenched the two films, and PET-MAD relaxed them, and then, with every mass set to 25 u, melted the middle of the stack at 5000 K, held it at 3200 K for 4.5 ps, cooled it to 1400 K in 9 ps and then to 100 K, and relaxed it. r²SCAN in VASP at 420 eV (PAW, Γ point, dipole correction) then relaxed it for up to 12 steps, towards 0.12 eV/Å. Atoms tagged 0 stayed where the potentials put them, and those tagged 2 moved as one body. A threshold shift is the vacuum step of a blank, which is the same stack with a layer of HfO₂, less this stack's. The learned potential is poor for open 4f shells, so it melted Y in place of Gd, and only the DFT relaxation tells the two apart. There Gd is trivalent, with its 4f electrons held in the core, so their levels are left out of the gap. Our DFT code has no PAW file of Eu, Gd or Yb with 4f in the core, so VASP calculated these cells. The undoped ones are our DFT code's.", "check_against_measurements": "This method missed its check: for six elements, differences between mean shifts were 0.32 V off, where 0.25 was allowed and predicting no change gives 0.44. That supports a large change's direction, and not its size. The other quantities are unchecked. Measured with Gd alone, in other stacks: about −0.35 V from a cap of unknown dose, though +0.11 V without the gate's silicon overlayer (Caraveo-Frescas et al., Applied Physics Letters, 2012). No measured shift was compared for V.", "limits": "There is no silicon channel, gate metal or fixed charge, and the layer was put at the interface by hand. The potentials have no explicit long-range electrostatics. PET-MAD's energies favour large dipoles more than r²SCAN's do, so it probably exaggerates differences between layers. The slab's free faces can set its gap. The melt's height is fixed by an assumed volume for each oxide, which the added thickness mostly repeats.", "note": "This is one small glass. Its step scatters from glass to glass by 0.6 to 1.2 V, depending on the layer, so only the mean of many is a prediction. A state's shares are of its weight inside VASP's PAW spheres, and another division would give other shares.", "zero_of_the_shifts": "The blank only adds HfO₂ to HfO₂, which should shift nothing, yet its vacuum step lies 0.26 ± 0.05 V from that of the stack with no layer, for an unknown cause. So the zero of these shifts is unsure by about that much, and those from the blank were mostly more negative than the measured ones.", "threshold_shift_of_all_cells_V": {"mean": -0.349, "standard_error": 0.066, "cells": 128, "mean_from_the_stack_with_no_layer": -0.084}, "r2SCAN": {"vacuum_step_hafnia_less_silica_eV": -1.168, "slab_gap_eV": 2.321, "highest_filled_state_shares": {"O": 0.94, "Si": 0.0, "Hf": 0.06, "Gd": 0.0, "V": 0.0}, "lowest_empty_state_shares": {"O": 0.17, "Si": 0.0, "Hf": 0.04, "Gd": 0.04, "V": 0.75}, "threshold_shift_V": -0.425, "largest_force_left_eV_per_angstrom": 0.197, "dopants": {"Gd": {"effective_coordination_number": 5.61, "oxygen_bond_angstrom": 2.292, "share_of_its_oxygens_on_Si": 0.34, "share_of_its_oxygens_on_Hf": 0.81}, "V": {"effective_coordination_number": 4.24, "oxygen_bond_angstrom": 1.762, "share_of_its_oxygens_on_Si": 0.11, "share_of_its_oxygens_on_Hf": 0.67}}, "Si_O_Si_bridges": 41, "oxygens_on_one_Si": 14, "O_O_bonds": 0}, "structure_from_the_learned_potentials": {"cell_angstrom": [10.5, 10.5, 29.0], "elements": "O O O Si O O Si O O Si Si Si O O Si Si O Si O Si O Si Si Si O O Si O Si O O O Si Si O O Si O O Si O O Si O O O O O O O O O O Si O Si Si O O Si O O O O O O O O Si O O O O O O O Hf Hf Hf Hf Hf Hf O Hf O Hf O O O O Hf O Hf O O O Hf O O Hf O O O O O O Hf Hf O O O O Hf Hf O O O O O O O O O O Hf O O O O O Hf Hf Hf Hf O Hf O Hf O O O O O Hf Gd O O O O V O O Gd O O Gd O O O V O O O Gd Gd Gd", "tags": "1001000010000011101111011111001000101000010000101111001100011000011101012112222121111112122211222211221111112121212121112122212122112222121212211111111111111111111111", "positions_angstrom": [[0.624, 0.28, 12.563], [1.394, 6.51, 7.295], [8.62, 4.161, 5.038], [0.558, 6.314, 10.684], [8.257, 10.079, 8.577], [5.277, 7.773, 5.509], [3.845, 8.242, 6.077], [9.301, 0.424, 6.476], [5.673, 8.508, 9.747], [4.896, 7.31, 8.788], [1.675, 0.043, 8.663], [8.517, 4.153, 8.166], [9.757, 8.275, 7.209], [2.667, 0.768, 7.626], [7.049, 9.535, 9.747], [6.695, 1.758, 10.897], [5.481, 2.289, 11.956], [6.628, 7.547, 6.363], [4.381, 5.905, 9.349], [2.069, 0.376, 11.813], [4.005, 2.159, 9.756], [6.363, 5.884, 14.849], [4.367, 3.67, 6.08], [6.29, 9.872, 14.782], [7.86, 6.81, 11.732], [9.978, 5.314, 11.377], [8.362, 5.315, 11.207], [2.779, 9.608, 12.53], [2.022, 5.938, 5.912], [6.277, 7.185, 7.93], [7.988, 9.174, 11.014], [3.202, 4.806, 5.946], [3.911, 0.792, 6.616], [8.727, 9.536, 7.127], [6.49, 2.651, 9.518], [3.847, 7.892, 7.681], [8.026, 8.302, 12.38], [3.892, 2.138, 5.658], [4.679, 3.568, 7.67], [0.535, 7.675, 8.015], [0.061, 2.708, 6.206], [7.926, 1.702, 11.944], [7.195, 4.681, 5.708], [7.486, 8.92, 6.295], [1.434, 8.998, 8.259], [0.747, 5.16, 5.196], [0.887, 7.504, 11.686], [3.81, 9.864, 5.835], [10.438, 7.02, 9.359], [6.261, 0.334, 10.299], [6.77, 8.807, 13.444], [2.843, 1.797, 12.077], [7.202, 4.192, 7.246], [10.064, 4.243, 5.857], [7.567, 4.32, 12.212], [3.411, 5.622, 10.657], [5.148, 2.332, 8.598], [7.341, 6.294, 5.647], [0.371, 0.977, 8.462], [3.976, 2.642, 11.297], [2.064, 0.12, 10.217], [2.702, 7.331, 5.323], [9.688, 4.899, 7.308], [8.979, 2.593, 8.282], [5.714, 4.137, 5.23], [1.855, 5.44, 10.238], [3.832, 4.233, 11.4], [8.195, 4.887, 9.613], [9.943, 1.676, 7.33], [3.636, 6.93, 11.481], [5.21, 1.019, 7.611], [4.695, 9.595, 14.746], [10.0, 0.904, 23.962], [2.68, 7.567, 14.239], [1.8, 10.026, 17.677], [1.251, 3.297, 21.946], [3.003, 4.714, 22.428], [1.251, 2.052, 23.534], [8.256, 7.296, 23.538], [7.124, 2.966, 13.581], [6.503, 4.715, 22.427], [8.384, 3.135, 19.726], [9.09, 8.41, 15.882], [9.553, 2.731, 16.591], [5.089, 1.179, 18.52], [1.115, 8.532, 13.319], [7.559, 1.363, 19.84], [8.262, 8.546, 21.955], [10.187, 9.782, 20.342], [1.252, 5.825, 22.147], [10.004, 9.96, 22.44], [1.254, 8.546, 21.954], [6.124, 8.034, 17.843], [0.296, 7.897, 18.044], [10.007, 8.593, 23.917], [3.002, 8.594, 23.91], [8.252, 2.049, 23.532], [3.0, 3.347, 23.903], [5.114, 6.526, 18.815], [9.827, 6.007, 18.645], [10.001, 3.345, 23.908], [4.751, 0.576, 22.144], [7.901, 6.277, 14.388], [4.247, 4.273, 18.008], [6.616, 9.268, 19.411], [6.249, 6.496, 16.382], [8.571, 8.678, 19.782], [10.404, 9.663, 16.918], [4.754, 5.829, 22.139], [9.794, 5.924, 16.482], [6.5, 3.346, 23.898], [9.333, 8.779, 13.22], [3.0, 9.963, 22.437], [7.029, 0.613, 18.124], [3.007, 6.152, 23.956], [7.48, 2.376, 17.298], [8.254, 0.572, 22.148], [9.976, 4.457, 20.302], [4.372, 9.07, 17.756], [8.807, 2.767, 14.494], [3.002, 0.906, 23.959], [1.134, 4.972, 18.268], [1.25, 0.574, 22.149], [4.749, 3.302, 21.944], [6.502, 9.963, 22.436], [8.59, 4.45, 18.068], [6.504, 6.152, 23.955], [2.812, 9.708, 20.325], [8.258, 3.297, 21.946], [8.255, 5.825, 22.144], [1.197, 8.411, 19.882], [3.367, 0.129, 18.729], [4.75, 2.052, 23.528], [4.755, 7.298, 23.534], [10.003, 6.15, 23.96], [10.004, 4.712, 22.432], [2.584, 1.945, 19.336], [1.254, 7.297, 23.539], [0.272, 6.715, 14.32], [6.505, 8.594, 23.908], [3.046, 6.542, 17.057], [4.753, 8.551, 21.952], [6.5, 0.906, 23.957], [1.236, 3.443, 19.628], [6.414, 4.568, 17.555], [9.751, 0.848, 15.97], [0.7, 3.492, 15.896], [1.014, 9.377, 15.222], [6.689, 9.55, 16.369], [9.318, 6.921, 15.174], [6.572, 4.075, 19.853], [5.231, 6.338, 13.892], [1.417, 5.417, 15.949], [10.014, 7.176, 20.286], [2.612, 6.975, 19.638], [3.024, 8.718, 16.017], [7.981, 7.155, 18.542], [10.173, 2.435, 18.607], [2.97, 4.514, 20.228], [3.508, 5.908, 18.625], [8.775, 9.96, 18.152], [6.399, 4.241, 15.09], [6.928, 0.802, 14.342], [4.455, 8.099, 12.95], [9.313, 0.666, 13.714], [4.572, 2.984, 19.774]]}, "structure_after_r2SCAN": {"cell_angstrom": [10.5, 10.5, 29.0], "elements": "O O O Si O O Si O O Si Si Si O O Si Si O Si O Si O Si Si Si O O Si O Si O O O Si Si O O Si O O Si O O Si O O O O O O O O O O Si O Si Si O O Si O O O O O O O O Si O O O O O O O Hf Hf Hf Hf Hf Hf O Hf O Hf O O O O Hf O Hf O O O Hf O O Hf O O O O O O Hf Hf O O O O Hf Hf O O O O O O O O O O Hf O O O O O Hf Hf Hf Hf O Hf O Hf O O O O O Hf Gd O O O O V O O Gd O O Gd O O O V O O O Gd Gd Gd", "tags": "1001000010000011101111011111001000101000010000101111001100011000011101012112222121111112122211222211221111112121212121112122212122112222121212211111111111111111111111", "positions_angstrom": [[0.851, 0.21, 12.477], [1.394, 6.51, 7.295], [8.62, 4.161, 5.038], [0.658, 6.245, 10.553], [8.257, 10.079, 8.577], [5.277, 7.773, 5.509], [3.845, 8.242, 6.077], [9.301, 0.424, 6.476], [5.783, 8.491, 9.784], [4.896, 7.31, 8.788], [1.675, 0.043, 8.663], [8.517, 4.153, 8.166], [9.757, 8.275, 7.209], [2.667, 0.768, 7.626], [7.123, 9.545, 9.754], [6.766, 1.774, 10.851], [5.591, 2.376, 11.924], [6.628, 7.547, 6.363], [4.498, 5.744, 9.086], [2.282, 0.437, 11.75], [4.043, 2.225, 9.784], [6.635, 5.92, 14.509], [4.367, 3.67, 6.08], [6.517, 9.853, 14.597], [8.024, 6.815, 11.574], [10.111, 5.264, 11.32], [8.487, 5.288, 11.157], [3.074, 9.662, 12.346], [2.022, 5.938, 5.912], [6.277, 7.185, 7.93], [8.168, 9.212, 10.953], [3.202, 4.806, 5.946], [3.911, 0.792, 6.616], [8.727, 9.536, 7.127], [6.529, 2.614, 9.461], [3.847, 7.892, 7.681], [8.293, 8.26, 12.252], [3.892, 2.138, 5.658], [4.679, 3.568, 7.67], [0.535, 7.675, 8.015], [0.061, 2.708, 6.206], [8.051, 1.732, 11.821], [7.195, 4.681, 5.708], [7.486, 8.92, 6.295], [1.434, 8.998, 8.259], [0.747, 5.16, 5.196], [1.129, 7.483, 11.422], [3.81, 9.864, 5.835], [10.406, 6.948, 9.302], [6.307, 0.308, 10.372], [7.121, 8.837, 13.329], [2.959, 1.892, 12.094], [7.202, 4.192, 7.246], [10.064, 4.243, 5.857], [7.709, 4.314, 12.173], [3.516, 5.626, 10.393], [5.148, 2.332, 8.598], [7.341, 6.294, 5.647], [0.371, 0.977, 8.462], [4.079, 2.76, 11.305], [2.17, 0.208, 10.166], [2.702, 7.331, 5.323], [9.688, 4.899, 7.308], [8.979, 2.593, 8.282], [5.714, 4.137, 5.23], [1.945, 5.372, 10.074], [3.915, 4.362, 11.378], [8.232, 4.871, 9.598], [9.943, 1.676, 7.33], [3.8, 7.135, 10.868], [5.21, 1.019, 7.611], [4.957, 9.477, 14.488], [10.518, 0.756, 23.468], [3.052, 7.439, 13.746], [2.103, 9.75, 17.458], [1.769, 3.15, 21.452], [3.521, 4.567, 21.933], [1.768, 1.904, 23.04], [8.774, 7.149, 23.043], [7.299, 2.937, 13.523], [7.021, 4.568, 21.933], [8.804, 2.964, 19.282], [9.396, 8.306, 15.615], [9.971, 2.592, 16.277], [5.459, 0.96, 17.914], [1.442, 8.475, 13.046], [7.539, 1.428, 19.577], [8.78, 8.398, 21.46], [10.648, 9.606, 19.877], [1.77, 5.677, 21.653], [10.521, 9.813, 21.946], [1.772, 8.399, 21.46], [6.448, 7.992, 17.569], [0.564, 7.764, 17.675], [10.524, 8.445, 23.422], [3.52, 8.447, 23.416], [8.77, 1.902, 23.038], [3.518, 3.199, 23.408], [5.511, 6.405, 18.448], [10.344, 5.811, 18.239], [10.519, 3.198, 23.413], [5.269, 0.429, 21.649], [8.235, 6.2, 14.144], [4.856, 4.132, 17.603], [7.097, 9.136, 19.127], [6.457, 6.668, 15.962], [9.065, 8.423, 19.347], [10.744, 9.539, 16.59], [5.272, 5.681, 21.645], [10.252, 5.82, 16.086], [7.018, 3.198, 23.404], [9.656, 8.629, 13.036], [3.518, 9.815, 21.942], [7.414, 0.478, 17.848], [3.525, 6.004, 23.461], [8.021, 2.215, 17.16], [8.772, 0.425, 21.654], [10.446, 4.292, 19.838], [4.699, 8.886, 17.433], [9.021, 2.712, 14.34], [3.52, 0.759, 23.464], [1.593, 4.769, 17.827], [1.768, 0.427, 21.655], [5.267, 3.155, 21.45], [7.019, 9.816, 21.941], [9.131, 4.271, 17.61], [7.022, 6.005, 23.46], [3.319, 9.569, 19.876], [8.776, 3.149, 21.452], [8.772, 5.678, 21.649], [1.678, 8.315, 19.405], [3.727, 0.019, 18.278], [5.268, 1.904, 23.034], [5.273, 7.151, 23.039], [10.52, 6.003, 23.465], [10.521, 4.564, 21.938], [3.07, 1.823, 18.899], [1.772, 7.15, 23.044], [0.64, 6.6, 13.913], [7.023, 8.447, 23.413], [3.459, 6.224, 16.58], [5.271, 8.403, 21.457], [7.017, 0.758, 23.462], [1.713, 3.271, 19.218], [6.974, 4.852, 17.339], [10.102, 0.698, 15.604], [1.107, 3.252, 15.483], [1.392, 9.128, 14.982], [6.999, 9.542, 16.146], [9.699, 6.859, 14.821], [7.146, 4.139, 19.523], [5.621, 6.35, 13.408], [1.826, 5.192, 15.402], [10.512, 6.987, 19.873], [2.988, 6.805, 19.12], [3.384, 8.385, 15.698], [8.322, 6.893, 18.147], [10.633, 2.224, 18.274], [3.48, 4.362, 19.726], [3.929, 5.653, 18.219], [9.155, 9.861, 17.846], [6.626, 4.306, 14.898], [7.034, 0.843, 14.193], [4.798, 8.144, 12.483], [9.447, 0.596, 13.439], [5.236, 2.741, 19.289]]}, "run_times": ["melt and quench of 2 cells with the learned potential PET-MAD, 64 runs (166 atoms): 2,123 to 7,068 s each on 4 vCPUs (AMD EPYC, Intel Xeon).", "r²SCAN relaxation in VASP, 128 runs (166 atoms): 1,186 to 7,533 s each on 16 vCPUs (AMD EPYC, Intel Xeon).", "HSE06 single point in VASP, 4 runs (166 atoms): 1,596 to 2,105 s each on 16 vCPUs (AMD EPYC)."]}